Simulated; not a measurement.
{"formula": "Pd16S7", "space_group": "I-43m", "property": "dilute substitutional solute", "of": {"solute": "Mn"}, "method": {"name": "r²SCAN supercell, relaxed in a fixed cell and corrected for its strain", "program": "dft", "known_error": "In pure non-magnetic metals, plain r²SCAN missed 22 measured heats of solution by 0.13 eV on average and up to 0.5, 32 changes of volume by 0.6 Å³ and up to 3.8, with transition metals' the worst, and 18 bindings with a vacancy by 0.07 eV and up to 0.2, and all three heats at saturation were 0.3 to 0.7 eV too high; no compound was checked."}, "notes": ["One atom of Mn took the place of one of Pd or S in a supercell of 92 atoms that repeats every 12.7 Å, and the atoms were relaxed in the fixed cell. Each of four unlike sites was calculated.", "An element's sites are numbered in the order in which the structure lists them."], "structure": {"cell": {"a": 8.986}, "sites": [["Pd", "8c", 0.1159, 0.1159, 0.1159], ["Pd", "24g", 0.1692, 0.1692, 0.4175], ["S", "6b", 0, 0.5, 0.5], ["S", "8c", 0.3438, 0.3438, 0.3438]], "relaxed_in": "r²SCAN", "starting_structure": "a measured one from the Crystallography Open Database"}, "values": {"replaces": "Pd", "site": ["Pd", "8c", 0.1159, 0.1159, 0.1159], "heat_of_solution_from_its_element_eV": -1.44, "chemical_potential_of_the_replaced_atom_for_that_heat_from_its_element_eV": -0.08, "heat_of_solution_at_saturation_eV": -0.07, "change_of_volume_Å3_per_solute_atom": 1.4, "solute_moment_μB": 4.2}, "ground_state": {"method": "r²SCAN", "program": "dft", "energy_above_hull_meV_per_atom": 0, "magnetic_order": "none"}, "notes_on_the_results": {"notes": ["Its heat of solution on Pd1 is −1.44 eV, counted from antiferromagnetic δ-Mn (space group Im-3m, lower in r²SCAN than its usual form), so dissolving it gives off heat. That is for the growth of the host that favours the solute most, with a chemical potential, counted from the element at 0 K, of −0.08 eV for Pd, in equilibrium with solid PdS from the Materials Project. The heat would be −0.91 eV on Pd2, 0.48 eV on S2 and 0.58 eV on S1, in the growth that favours each. So those differences needn't be site preferences. The Mn prefers the site of Pd1 to that of S2 by 1.96 eV where the host is grown poorest in Pd, and the site of Pd1 to that of S2 by 1.90 eV where it is poorest in S. At saturation the heat on Pd1 is −0.07 eV, with chemical potentials, counted from the elements at 0 K, of −1.35 eV for Mn and −0.06 eV for Pd, in equilibrium with solid Pd₃S from the Materials Project and solid MnS from the Materials Project. With little or no cost even then, it may dissolve far beyond the dilute limit, or form a compound that isn't listed.", "With the Mn on Pd1, relaxing moves the nearest atoms: 3 S by 0.02 Å outwards; 6 Pd by 0.01 Å inwards on average. The Mn stays on the site, and as nearest neighbours has 3 S at 2.52 Å and 6 Pd at 2.76 to 2.95 Å. By the cell's stress and the host's bulk modulus, each atom of Mn would swell the crystal by 1.4 Å³, or 9% of a mean atom's volume. The Mn has a moment of 4.16 μB. A real solute's may fluctuate or be screened, which this calculation can't show, and its size and heat depend on it. The cell has a net moment of 4.70 μB, along the solute's.", "On Pd2 the Mn would change the volume by +0.5 Å³, has a moment of 3.77 μB, and has 2 S at 2.32 Å and 3 Pd at 2.69 to 2.77 Å. On S2 it would change the volume by +3.7 Å³, ends 0.96 Å off the site, has a moment of 4.15 μB, and has 8 Pd at 2.52 to 2.97 Å and 1 S at 2.69 Å. On S1 it would change the volume by +0.1 Å³, ends 1.31 Å off the site, has a moment of 4.06 μB, and has 6 Pd at 2.48 to 2.74 Å and 2 S at 2.71 Å.", "No site between the atoms was calculated. Each cell was relaxed again after the Mn had been pushed 0.3 Å off its place, so that no symmetry could hold it. That lowered the cell's energy by 0.04 eV for the lone Mn on S2 and 0.69 eV for the lone Mn on S1, and the results above are for those forms. A lower form may still have been missed. Zero-point motion and the entropy of vibrations are left out."]}, "run_times": {"this_property": ["Choice of a supercell: 2 s on 16 vCPUs (Intel Xeon).", "r²SCAN single point (23 atoms, 500 k-points): 47 s on 4 vCPUs (AMD EPYC 9R45).", "r²SCAN single point, 12 runs: from 19 s (23 atoms, 500 k-points) to 12 min (92 atoms, 5×5×5 k-mesh, spin-polarised) on 16 vCPUs (AMD EPYC), summing to 45 min.", "r²SCAN single point, 2 runs (92 atoms, 5×5×5 k-mesh, spin-polarised): 9.2 to 22 min each on 32 vCPUs.", "r²SCAN relaxation in a fixed cell, 18 runs (92 atoms, 16 k-points): from 54 s (5 steps) to 13 min (spin-polarised, 12 steps) on 16 vCPUs (AMD EPYC), summing to 64 min.", "Together these used 46 vCPU-hours.", "Its runs, timed or not, include those on the perfect crystal, but not any shared ones behind its elements' energies and its competing phases."]}}